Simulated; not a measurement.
{"material": "amorphous TeO₂", "defect": "Mo in place of Te", "method": "These results are calculated by density functional theory, in the hybrid HSE06 unless a key names another functional. The film is modelled by 6 periodic cells, with no surface, which were chosen from 8 for a low energy and a wide gap. First the learned potential PET-MAD-S 1.6 quenched them from the melt at about 50 K/ps, with springs to keep hot anions from pairing. r²SCAN then aged each by keeping whichever of over 100 local disturbances lowered it, and r²SCAN+rVV10 relaxed it to zero stress. Plain r²SCAN then relaxed its atoms once more. Each site is a random Te atom of a cell. The film only relaxes about the defect, and isn't melted or annealed with it, so an impurity that was there during growth may be bonded otherwise. Our plane-wave PAW DFT code relaxed each charge at fixed volume and spin, first in r²SCAN (500 eV) from distorted starts and from the neighbouring charges' structures, and then in HSE06 (450 eV) from the best of those, at Γ. Spin–orbit coupling and zero-point motion are left out. Charged cells have Kumagai and Oba's correction, and vertical levels that of Gake et al., both in our own code, with the film's dielectric constants from perturbation theory in r²SCAN, at Γ in one to three of its cells.", "known_error": "In our tests, mostly on vacancies, H and main-group guests in oxides and nitrides, a site's thermodynamic level in HSE06 moved by 0.05 eV in VASP at the same structures (root mean square), by 0.2 in a cell four times as large, and by 0.2 with 60% more starts, which moved a mean of six sites by 0.1. Most hardly moved, and a few by 1 eV or more. Those starts moved HSE06's vertical levels by 0.4 eV, and formation energies in both HSE06 and r²SCAN by 0.2, apart from two sites in Si₃N₄. Where we compared them, HSE06's gaps of such cells lay from about 1.5 eV under measured ones (SiO₂ and AlN) to about 1 over (Nb₂O₅), so whether a level near an edge is in a real film's gap isn't settled.", "check_against_measurements": "In HSE06, eleven vertical levels in amorphous oxides were 0.9 eV from measured absorption, photoemission and detrapping energies (root mean square), which misses our bar of 0.6, though an absorption also has the attraction that these leave out. The error in a change was 1.2 eV, against 2.1 for predicting none. HSE06's thermodynamic levels in two silicate glasses failed against redox potentials in melts: under 80% of pairs were in order, and changes were worse than predicting none. A melt compensates each charge and these cells don't, and the errors follow the defect's charge, by about 1 eV for each unit.", "definitions": "A level is the Fermi level at which two relaxed charges are equal in energy, whatever barrier lies between them. A vertical level keeps the atoms of its first charge, and has no attraction between electron and hole. Each method's edges are its own highest filled and lowest empty levels of the same cell with nothing added. They can be tail states, and they and the film's own traps can lie on the miscoordinated atoms that a fast quench leaves. U is the level at which a charge gains an electron less that at which it loses one. It is given only at sites where every carrier is on or beside the defect, and the spin on the Mo changes in both steps with no bond between anions made or broken, so its mean needn't be the difference of the mean levels. A carrier counts as spread if under about half of it lies in a sphere of 15 atoms' volume. So small a cell can't hold a shallow, hydrogen-like state. A state with no unpaired electron is spin-restricted. Each method has its own state of each charge, which is the lowest that it found, except that one with a spread carrier has to be 0.7 eV lower to count, and one with a carrier trapped elsewhere 0.5 eV. Charges that weren't tried can be lower, as the film itself can trap further carriers. A bond is any contact within 0.45 Å of the covalent radii's sum that no third atom bridges at over 80°. Formation energies have the Fermi level at the method's own valence edge, and exchange atoms with bcc Mo and trigonal Te. They leave out what the glass itself gained, where undoing the defect shows a gain. If the Mo held all the change, its formal valence would be the charge plus 4. An atom's spin or share is that in its Voronoi cell.", "charges_tried": ["+2", "+1", "0", "−1"], "site": "2 of 6", "place_angstrom": [6.72, 2.46, 2.99], "bonds_of_the_Te_that_was_there_in_r2scan": "O at 1.89, O at 1.94, O at 1.99, O at 2.35 Å", "the_host_cells_atoms_by_number_of_bonds_in_r2scan": {"O": {"1": 3, "2": 61, "3": 4}, "Te": {"3": 4, "4": 23, "5": 7}}, "structure_before_relaxing_made_from_the_r2scan_host": {"lattice_angstrom": [[11.875, -0.274, -0.096], [-0.276, 11.321, -0.369], [-0.094, -0.368, 12.148]], "positions_angstrom": {"O1": [9.17, 8.44, 3.34], "O2": [10.8, 4.76, 4.4], "O3": [7.98, 9.29, 10.76], "O4": [1.72, 1.35, 4.71], "O5": [10.44, 8.82, 9.7], "O6": [8.08, 7.05, 5.63], "O7": [1.74, 7.91, 6.35], "O8": [5.51, 1.97, 8.51], "O9": [10.52, 5.66, -0.03], "O10": [5.07, 6.72, 0.19], "O11": [6.28, 2.93, 11.0], "O12": [9.37, 10.06, 1.0], "O13": [4.17, 10.46, 2.33], "O14": [7.7, 7.61, 0.22], "O15": [1.58, 10.62, 2.7], "O16": [9.9, 0.14, 11.17], "O17": [0.99, 3.22, 6.39], "O18": [2.23, 3.52, 2.5], "O19": [8.88, -0.44, 8.78], "O20": [7.36, 4.9, 0.74], "O21": [0.76, 5.77, 2.8], "O22": [0.25, 9.66, 0.37], "O23": [8.53, 2.53, 0.25], "O24": [11.3, 3.49, 1.81], "O25": [9.16, 2.51, 4.29], "O26": [6.37, 0.88, 1.3], "O27": [0.35, 1.1, 0.58], "O28": [8.55, 2.21, 9.59], "O29": [0.3, 5.45, 7.47], "O30": [3.61, 11.14, 4.86], "O31": [8.28, 4.85, 3.25], "O32": [1.96, 0.86, 10.49], "O33": [6.3, 7.31, 8.41], "O34": [2.4, 10.84, -0.3], "O35": [9.06, -0.07, 3.71], "O36": [6.24, 4.85, 7.01], "O37": [5.52, 9.55, 0.29], "O38": [9.56, 2.47, 6.93], "O39": [11.2, 7.95, 7.11], "O40": [9.17, 9.71, 5.78], "O41": [3.91, 3.78, 5.82], "O42": [6.52, 9.47, 6.56], "O43": [0.54, 4.77, 10.27], "O44": [11.07, 10.39, 7.67], "O45": [6.29, 0.84, 3.87], "O46": [3.74, 2.68, 10.6], "O47": [1.04, 10.4, 5.82], "O48": [3.45, 1.93, 0.84], "O49": [1.85, 7.15, 0.04], "O50": [6.03, 10.06, 9.38], "O51": [10.93, 2.6, 11.46], "O52": [3.94, 6.44, 6.24], "O53": [4.9, 3.08, 2.72], "O54": [6.54, 3.3, 4.79], "O55": [8.67, 6.76, 9.83], "O56": [5.05, 7.75, 4.2], "O57": [4.21, 10.77, 7.48], "O58": [4.13, 5.55, 2.65], "O59": [2.5, 7.72, 3.89], "O60": [6.91, 4.81, 9.49], "O61": [3.84, 7.98, 10.49], "O62": [1.45, 7.14, 9.38], "O63": [10.05, 4.32, 8.85], "O64": [6.67, 6.88, 2.59], "O65": [2.94, 1.52, 7.27], "O66": [0.37, 8.28, 2.51], "O67": [1.61, 5.4, 5.06], "O68": [11.09, 0.78, 5.24], "Te69": [2.08, 4.7, 6.76], "Te70": [0.09, 4.82, 0.13], "Te71": [6.03, 10.66, 1.96], "Te72": [0.67, 7.16, 4.13], "Te73": [8.23, 6.32, 1.64], "Te74": [4.78, 7.26, 2.29], "Te75": [3.58, 8.12, 5.48], "Te76": [1.05, 1.15, 6.46], "Te77": [11.56, 5.77, 9.03], "Te78": [0.85, 9.36, 7.4], "Te79": [3.68, 0.81, 11.28], "Te80": [3.72, 3.85, 1.44], "Te81": [10.1, 9.98, 2.67], "Te82": [9.26, 0.92, 5.47], "Te83": [10.19, 2.45, 8.7], "Te84": [7.76, 8.7, 4.92], "Te85": [10.34, 1.6, 0.57], "Te86": [5.13, 3.48, 9.51], "Te87": [4.66, 0.97, 6.77], "Te88": [5.34, 4.9, 5.34], "Te89": [9.64, 9.16, 7.8], "Te90": [7.59, 5.99, 8.17], "Te91": [9.02, 4.38, 4.88], "Te92": [9.47, 8.36, -1.06], "Te93": [8.04, -0.22, 10.44], "Te94": [0.83, -0.55, 11.47], "Te95": [0.47, 3.98, 3.51], "Te96": [8.08, 3.63, 11.23], "Te97": [1.73, 9.13, 1.4], "Te98": [5.32, 9.12, 7.94], "Te99": [5.81, 7.73, 11.31], "Te100": [2.72, 6.45, 10.64], "Te101": [3.21, 0.54, 3.6], "Mo102": [6.72, 2.46, 2.99]}}, "gap_in_hse06_ev": 3.9, "gap_in_r2scan_ev": 3.06, "levels": [{"charges": "+2/+1", "above_valence_edge_in_hse06_ev": 2.14, "below_conduction_edge_in_hse06_ev": 1.76, "above_valence_edge_in_r2scan_ev": 1.8}, {"charges": "+1/0", "above_valence_edge_in_hse06_ev": 2.02, "below_conduction_edge_in_hse06_ev": 1.87, "above_valence_edge_in_r2scan_ev": 1.64}, {"charges": "0/−1", "above_valence_edge_in_hse06_ev": 2.7, "below_conduction_edge_in_hse06_ev": 1.2, "above_valence_edge_in_r2scan_ev": 2.33}, {"charges": "+2/0", "above_valence_edge_in_hse06_ev": 2.08, "below_conduction_edge_in_hse06_ev": 1.82, "above_valence_edge_in_r2scan_ev": 1.72}], "vertical_levels": [{"from_charge": "+2", "to_charge": "+1", "above_valence_edge_in_hse06_ev": 3.55, "below_conduction_edge_in_hse06_ev": 0.34}, {"from_charge": "+1", "to_charge": "+2", "above_valence_edge_in_hse06_ev": 0.68, "below_conduction_edge_in_hse06_ev": 3.21}, {"from_charge": "+1", "to_charge": "0", "above_valence_edge_in_hse06_ev": 3.62, "below_conduction_edge_in_hse06_ev": 0.28}, {"from_charge": "0", "to_charge": "+1", "above_valence_edge_in_hse06_ev": 0.85, "below_conduction_edge_in_hse06_ev": 3.04}, {"from_charge": "0", "to_charge": "−1", "above_valence_edge_in_hse06_ev": 3.89, "below_conduction_edge_in_hse06_ev": 0.0}, {"from_charge": "−1", "to_charge": "0", "above_valence_edge_in_hse06_ev": 1.47, "below_conduction_edge_in_hse06_ev": 2.43}], "u_by_charge_in_hse06_ev": {"+1": -0.12, "0": 0.68}, "states_in_hse06": [{"charge": "+2", "unpaired_electrons": 0, "lowest_of_the_charges_tried_at_fermi_levels": "below 2.08 eV", "formation_energy_in_r2scan_ev": -5.15, "correction_included_in_hse06_ev": 0.07, "bonds_of_the_added_Mo": "O at 1.70, O at 1.70, O at 1.82, O at 1.86 Å", "unpaired_electrons_tried_in_either_method": [0], "starts": {"HSE06": 1, "r²SCAN": 10}, "largest_force_ev_per_angstrom": 0.042, "relaxed_positions_of_atoms_that_moved_over_0.15_angstrom": {"O1": [9.1, 8.34, 3.16], "O2": [10.68, 4.52, 4.44], "O6": [7.91, 7.02, 5.66], "O8": [5.35, 1.89, 8.56], "O9": [10.3, 5.59, 0.24], "O10": [5.05, 6.42, 0.19], "O13": [4.46, 10.68, 2.25], "O14": [7.84, 7.56, 0.31], "O15": [1.77, 10.59, 2.72], "O18": [2.35, 3.51, 2.66], "O24": [11.41, 3.38, 1.88], "O25": [8.92, 2.27, 4.45], "O26": [5.84, 0.49, 0.21], "O28": [8.61, 2.22, 9.36], "O29": [0.13, 5.35, 7.57], "O30": [3.79, 11.24, 4.74], "O31": [8.0, 4.28, 3.39], "O32": [1.89, 1.02, 10.58], "O33": [6.57, 7.61, 8.44], "O34": [2.48, 10.97, -0.34], "O35": [9.0, -0.25, 3.85], "O36": [6.14, 5.0, 7.2], "O37": [5.27, 9.1, 0.29], "O38": [9.72, 2.74, 6.79], "O39": [11.34, 7.93, 7.17], "O41": [3.79, 4.07, 6.0], "O42": [6.41, 9.5, 6.4], "O43": [0.36, 4.97, 10.42], "O45": [7.14, 1.4, 2.58], "O46": [3.7, 2.89, 10.64], "O47": [1.21, 10.44, 5.85], "O50": [6.06, 10.22, 9.21], "O52": [4.08, 6.7, 6.35], "O53": [5.29, 3.4, 2.07], "O54": [6.04, 2.78, 4.66], "O55": [8.76, 6.88, 9.89], "O60": [6.74, 5.19, 9.75], "O61": [3.96, 7.55, 10.31], "O63": [9.93, 4.51, 8.94], "O64": [6.64, 6.68, 2.57], "O67": [1.55, 5.52, 5.16], "Te69": [1.96, 4.8, 6.86], "Te70": [-0.07, 4.83, 0.27], "Te71": [6.01, 10.7, 1.19], "Te75": [3.58, 8.31, 5.39], "Te77": [11.47, 5.91, 9.05], "Te80": [3.6, 3.99, 1.35], "Te82": [9.35, 0.64, 5.51], "Te83": [10.24, 2.69, 8.61], "Te88": [5.19, 5.26, 5.63], "Te90": [7.63, 6.1, 8.38], "Te91": [9.08, 4.03, 5.17], "Te92": [9.46, 8.56, -1.03], "Te99": [5.71, 7.37, 11.23], "Te100": [2.58, 6.24, 10.62], "Mo102": [6.72, 2.96, 3.11]}}, {"charge": "+1", "unpaired_electrons": 1, "carriers": "on or beside the defect", "formation_energy_in_r2scan_ev": -3.35, "correction_included_in_hse06_ev": 0.01, "bonds_of_the_added_Mo": "O at 1.73, O at 1.79, O at 1.91, O at 1.99, O at 2.25 Å", "atoms_with_most_spin": [{"atom": "Mo102", "spin": 0.76}], "other_minima": [{"uncorrected_energy_over_this_in_hse06_ev": 0.07, "unpaired_electrons": 1}], "unpaired_electrons_tried_in_either_method": [1], "starts": {"HSE06": 2, "r²SCAN": 10}, "largest_force_ev_per_angstrom": 0.017, "relaxed_positions_of_atoms_that_moved_over_0.15_angstrom": {"O2": [10.7, 4.56, 4.38], "O9": [10.31, 5.55, 0.21], "O10": [5.01, 6.44, 0.17], "O13": [4.36, 10.63, 2.21], "O14": [7.82, 7.51, 0.24], "O15": [1.73, 10.6, 2.7], "O18": [2.34, 3.52, 2.61], "O24": [11.43, 3.37, 1.86], "O25": [8.78, 2.38, 4.41], "O26": [6.03, 0.48, 0.31], "O29": [0.14, 5.38, 7.51], "O30": [3.78, 11.24, 4.73], "O31": [8.01, 4.44, 3.41], "O32": [1.93, 0.98, 10.61], "O33": [6.46, 7.5, 8.43], "O36": [6.1, 4.98, 7.18], "O37": [5.31, 9.11, 0.31], "O38": [9.56, 2.61, 6.83], "O41": [3.76, 4.0, 5.95], "O43": [0.35, 4.91, 10.37], "O45": [6.79, 1.17, 2.97], "O52": [4.0, 6.61, 6.28], "O53": [5.2, 3.3, 2.52], "O54": [6.2, 3.16, 5.06], "O60": [6.8, 5.04, 9.68], "O61": [3.9, 7.62, 10.33], "O63": [9.93, 4.44, 8.87], "Te70": [-0.06, 4.81, 0.23], "Te71": [6.04, 10.69, 1.32], "Te82": [9.27, 0.72, 5.49], "Te83": [10.17, 2.59, 8.61], "Te88": [5.21, 5.11, 5.55], "Te91": [9.05, 4.21, 5.07], "Te95": [0.61, 3.92, 3.51], "Te99": [5.68, 7.4, 11.23], "Te100": [2.57, 6.26, 10.62], "Te101": [3.32, 0.58, 3.51], "Mo102": [6.82, 2.84, 3.41]}}, {"charge": "0", "unpaired_electrons": 2, "carriers": "on or beside the defect", "lowest_of_the_charges_tried_at_fermi_levels": "above 2.08 eV and below 2.70 eV", "formation_energy_in_r2scan_ev": -1.71, "bonds_of_the_added_Mo": "O at 1.86, O at 1.91, O at 2.04, O at 2.14, O at 2.17, O at 2.29 Å", "atoms_with_most_spin": [{"atom": "Mo102", "spin": 1.6}], "other_minima": [{"uncorrected_energy_over_this_in_hse06_ev": 0.3, "unpaired_electrons": 2}], "unpaired_electrons_tried_in_either_method": [0, 2], "starts": {"HSE06": 2, "r²SCAN": 15}, "largest_force_ev_per_angstrom": 0.039, "relaxed_positions_of_atoms_that_moved_over_0.15_angstrom": {"O1": [9.16, 8.28, 3.29], "O2": [10.61, 4.42, 4.22], "O6": [8.02, 6.87, 5.56], "O10": [5.03, 6.89, 0.22], "O11": [6.34, 2.82, 10.89], "O13": [4.23, 10.65, 2.31], "O20": [7.28, 4.92, 0.51], "O24": [11.39, 3.39, 1.75], "O25": [8.76, 2.2, 4.31], "O26": [6.68, 1.08, 1.63], "O31": [8.01, 4.16, 3.1], "O33": [6.28, 7.36, 8.55], "O35": [8.97, -0.31, 3.81], "O36": [6.07, 5.0, 7.16], "O37": [5.6, 9.74, 0.31], "O40": [9.2, 9.51, 5.74], "O42": [6.6, 9.33, 6.56], "O45": [6.37, 0.79, 4.07], "O48": [3.6, 1.92, 0.92], "O53": [5.06, 3.22, 2.8], "O54": [6.5, 3.38, 5.11], "O57": [4.33, 10.79, 7.4], "O64": [6.63, 6.73, 2.58], "Te71": [6.1, 10.78, 2.12], "Te73": [8.15, 6.23, 1.53], "Te82": [9.2, 0.68, 5.52], "Te83": [10.19, 2.51, 8.55], "Te84": [7.77, 8.54, 4.88], "Te91": [8.86, 4.1, 4.8], "Te99": [5.73, 7.91, 11.34], "Mo102": [6.72, 2.45, 3.3]}}, {"charge": "−1", "unpaired_electrons": 3, "carriers": "on or beside the defect", "lowest_of_the_charges_tried_at_fermi_levels": "above 2.70 eV", "formation_energy_in_r2scan_ev": 0.62, "correction_included_in_hse06_ev": 0.12, "bonds_of_the_added_Mo": "O at 2.02, O at 2.04, O at 2.07, O at 2.20, O at 2.22, O at 2.32 Å", "atoms_with_most_spin": [{"atom": "Mo102", "spin": 2.43}], "unpaired_electrons_tried_in_either_method": [1, 3], "starts": {"HSE06": 1, "r²SCAN": 12}, "largest_force_ev_per_angstrom": 0.038, "relaxed_positions_of_atoms_that_moved_over_0.15_angstrom": {"O2": [10.65, 4.55, 4.23], "O7": [1.65, 8.02, 6.24], "O13": [4.19, 10.68, 2.29], "O25": [8.83, 2.32, 4.28], "O26": [6.76, 1.02, 1.69], "O31": [8.04, 4.46, 3.16], "O33": [6.37, 7.42, 8.52], "O35": [8.98, -0.24, 3.77], "O36": [6.04, 5.05, 7.18], "O45": [6.3, 0.73, 4.18], "O53": [4.95, 3.12, 2.88], "O54": [6.59, 3.44, 5.15], "Te71": [6.1, 10.83, 2.31], "Te80": [3.87, 3.83, 1.57], "Te82": [9.17, 0.77, 5.48], "Te91": [8.9, 4.24, 4.82], "Mo102": [6.84, 2.49, 3.33]}}]}